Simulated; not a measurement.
{"formula": "LiSr2PuO6", "space_group": "P2_1/c", "property": "band gap", "method": {"name": "HSE06, without phonons or spin–orbit coupling", "program": "dft", "known_error": "We have no test on such magnets, and in our tests on four magnetic dioxides of actinides HSE06 missed the measured gap by 0.3 eV on average."}, "notes": ["Spin–orbit coupling, which is left out, splits a partly filled f shell, and may change this gap markedly.", "Coordinates of k are in the reciprocal axes of the conventional cell.", "The remaining notes are on the crystal's structure and ground state.", "A partly filled 5f shell has several states in r²SCAN, and a calculation can end in one that is up to 0.1 eV per atom above the lowest, with another gap and another ranking of the magnetic orders.", "r²SCAN puts the filled 5f levels of plutonium too high and the empty ones too low, so the real gap may be much wider than r²SCAN's, as it was by 1.5 to 2 eV in our tests of three dioxides.", "r²SCAN can choose the wrong magnetic order, or give one to a crystal that really has none."], "caution": "The crystal's structure or ground state is in some doubt; see the notes after the results.", "structure": {"cell": {"a": 5.767, "b": 5.8, "c": 9.914, "beta": 125.41}, "sites": [["Li", "2a", 0, 0, 0], ["Sr", "4e", 0.2417, 0.0374, 0.7482], ["Pu", "2d", 0.5, 0, 0.5], ["O", "4e", 0.1881, 0.2016, 0.4641], ["O", "4e", 0.2606, 0.7239, 0.4601], ["O", "4e", 0.3324, 0.0183, 0.2595]], "relaxed_in": "r²SCAN", "starting_structure": "a calculated one from the Alexandria database"}, "values": {"band_gap_eV": 3.39, "gap_type": "indirect", "valence_top_at": "zone-boundary point k = (0.5, 0, 0)", "conduction_bottom_at": "zone-boundary point k = (0.5, 0.5, −0.5)", "least_direct_gap_eV": 3.43, "least_direct_gap_at": "zone-boundary point k = (0.5, 0, 0)", "band_gap_with_spin_orbit_eV": null}, "ground_state": {"method": "r²SCAN", "program": "dft", "energy_above_hull_meV_per_atom": 0, "band_gap_eV": 2.15, "band_gap_with_spin_orbit_eV": 1.52, "magnetic_order": "antiferromagnetic", "kind_of_order_is_decided_in_this_method": false}, "notes_on_the_results": {"notes": ["HSE06 with spin–orbit coupling isn't set up here for magnets. The change that the coupling makes in r²SCAN would leave a gap of 2.76 eV, but what it does to this partly filled shell there needn't hold in HSE06.", "The remaining notes are on the crystal's structure and ground state.", "The ground state's moments on plutonium are the spins alone, without the orbital moments that spin–orbit coupling brings. The real moments on plutonium, and their order, may be quite different, or they may vanish.", "The magnetic order is undecided, since the lowest states are too close to rank with confidence.", "The gap depends on the order: in r²SCAN and on the same k-points, another state, with a net moment of 1.0 μB per formula unit, has a gap that is 0.10 eV narrower."]}, "run_times": {"this_property": ["HSE06 single point with band energies, 2 runs (20 atoms, 36 k-points, bands at 8 k-points, spin-polarised): 8.5 to 15 min each on 16 vCPUs (Intel Xeon).", "PBEsol+U single point, 2 runs (20 atoms, 8 k-points, spin-polarised): 20 to 25 s each on 4 vCPUs (Intel Xeon).", "PBEsol+U search for the lowest filling of the orbitals (20 atoms, 8 k-points, spin-polarised, light settings): 18 s on 4 vCPUs (Intel Xeon).", "Together these used 6.3 vCPU-hours."]}}